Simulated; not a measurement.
{"formula": "RuRhPt", "space_group": "Pmmn", "property": "plasma frequency and Fermi velocity", "method": {"name": "r²SCAN", "program": "The DFT code and BoltzTraP2 26.3.1", "known_error": "In our tests on 28 metals, its plasma frequencies missed the measured ones by 13% in the median and were mostly too high, most of all in the magnets Fe and FeSn, at 1.7 and 2.6 times the measured."}, "notes": ["BoltzTraP2 interpolated the bands from 7152 irreducible k-points. The sums over the Fermi surface are at 300 K, without spin–orbit coupling. The plasma frequency is Drude's, unscreened. All electrons are taken to have one mean free path λ, which isn't calculated. Correlations that make electrons heavier are left out."], "structure": {"origin_choice": 2, "cell": {"a": 2.712, "b": 3.825, "c": 8.184}, "sites": [["Ru", "2a", 0.25, 0.25, 0.0746], ["Rh", "2a", 0.25, 0.25, 0.4189], ["Pt", "2a", 0.25, 0.25, 0.7516]], "relaxed_in": "r²SCAN", "starting_structure": "a calculated one from the Alexandria database"}, "values": {"plasma_frequency_eV": 6.25, "rms_fermi_velocity_1e5_m_per_s": 4.21, "resistivity_times_mean_free_path_1e-16_ohm_m2": 5.83, "lowest_plasma_frequency_eV": 5.5, "highest_plasma_frequency_eV": 7.39, "resistivity_times_mean_free_path_along_best_axis_1e-16_ohm_m2": 4.35, "resistivity_times_mean_free_path_along_worst_axis_1e-16_ohm_m2": 7.52}, "ground_state": {"method": "r²SCAN", "program": "dft", "energy_above_hull_meV_per_atom": 28, "magnetic_order": "none"}, "notes_on_the_results": {"notes": ["The plasma frequency is 7.39 eV along a, 5.67 along b and 5.50 along c, with a root mean square of 6.25. On their own k-mesh, these sums have 1.19 states per eV and atom at the Fermi level.", "The resistivity times λ is 4.35 × 10⁻¹⁶ Ω m² along a, 6.60 along b and 7.52 along c, with a harmonic mean of 5.83."]}, "run_times": {"this_property": ["r²SCAN single point with band energies, 5 runs (6 atoms, 528 k-points): from 22 s (bands at 165 k-points) to 33 s (bands at 320 k-points) on 4 vCPUs (Intel Xeon), summing to 2.5 min.", "r²SCAN single point with band energies, 11 runs (6 atoms, 528 k-points): from 7 s (bands at 876 k-points) to 29 s (bands at 1,192 k-points) on 16 vCPUs, summing to 3.3 min.", "BoltzTraP2, band interpolation and Boltzmann transport, 4 runs (6 atoms, 12 bands): from 7 s (165 irreducible k-points) to 44 s (2,628 irreducible k-points) on 4 vCPUs (Intel Xeon), summing to 73 s.", "BoltzTraP2, band interpolation and Boltzmann transport (6 atoms, 12 bands, 7,152 irreducible k-points): 3.0 min on 32 vCPUs (AMD EPYC).", "Together these used 2.7 vCPU-hours."]}}